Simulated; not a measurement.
{"formula": "Cs(O2)4", "space_group": "C2/m", "property": "altermagnetism and spin splitting", "method": {"name": "r²SCAN", "program": "dft", "known_error": "Its classing of a given order agreed with a second analysis for all 137 antiferromagnets in our tests, so it is as sure as the calculated order and structure."}, "notes": ["These values belong to the calculated collinear order, which may well not be the real one, and another order would have others.", "The remaining notes are on the crystal's structure and ground state.", "r²SCAN can give a metal moments that are too large, or that the real one lacks, and can choose the wrong order."], "caution": "The crystal's structure or ground state is in some doubt; see the notes after the results.", "values": {"is_altermagnet": false, "largest_spin_moment_within_a_sphere_μB": 0.5}, "structure": {"cell": {"a": 8.828, "b": 6.912, "c": 5.983, "beta": 124.32}, "sites": [["Cs", "2a", 0, 0, 0], ["O", "8j", 0.046, 0.4112, 0.7703], ["O", "8j", 0.2021, 0.0896, 0.662]], "relaxed_in": "r²SCAN", "starting_structure": "a guess, made by putting other elements into another crystal's structure, and relaxing or resizing it with learned potentials"}, "ground_state": {"method": "r²SCAN", "program": "dft", "energy_above_hull_meV_per_atom": 0, "magnetic_order": "antiferromagnetic", "kind_of_order_is_decided_in_this_method": false}, "notes_on_the_results": {"notes": ["In the calculated order, spins are parallel out to 1.24 Å, and opposed in all of the O1–O2 pairs at 2.72 Å and in none at 2.82 Å. An element's sites are numbered as they come in the structure. The real crystal's pattern can be another.", "It isn't an altermagnet, since a translation takes one spin's atoms to the other's, which makes the two spins' bands the same at every k-point. None of the orders that were searched is one.", "The remaining notes are on the crystal's structure and ground state.", "The crystal's relaxation began in space group C2 with 9 atoms in the primitive cell, and ended within 0.03 Å of the higher symmetry of space group C2/m.", "The magnetic order is undecided, since the lowest states are too close to rank with confidence.", "The crystal's O₂ or O₃ groups have unpaired electrons, which r²SCAN spreads into a band. The superoxides of K, Rb and Cs are really insulators (Kováčik et al., 2012, arXiv:1206.1423), and this crystal may well be one too."]}}